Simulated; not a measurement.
{"formula": "GaAlP2", "space_group": "P-4m2", "property": "a calculation that gave no result", "of": {"calculation": "a search for hops corrected by DFT", "settings": {"ion": "P", "by": "interstitial", "charge": 0, "directions": 1}}, "method": {"name": "a search for hops corrected by DFT, for the crystal as relaxed in r²SCAN", "program": "UPET 0.3.1, and the DFT code"}, "notes": ["The remaining notes are on the crystal's structure and ground state.", "The gap in r²SCAN is typically 20 to 30% too narrow, by our tests."], "structure": {"cell": {"a": 3.867, "c": 5.464}, "sites": [["Ga", "1a", 0, 0, 0], ["Al", "1c", 0.5, 0.5, 0.5], ["P", "2g", 0, 0.5, 0.2501]], "relaxed_in": "r²SCAN", "starting_structure": "a calculated one from the Materials Project"}, "ground_state": {"method": "r²SCAN", "program": "dft", "energy_above_hull_meV_per_atom": 4, "magnetic_order": "none"}, "notes_on_the_results": {"notes": ["No barrier is given for interstitial P in a neutral cell, since DFT didn't settle the saddle in 10 steps from the learned potential's structure. The search ran in the learned potential PET-MAD, in a supercell of 64 atoms that repeats every 10.9 Å, with the crystal's lattice held. The supercell is neutral, but its interstitial may pass charge to the crystal's bands, and a real one may be charged. As the potential relaxes it in this supercell, without DFT, the interstitial can rest in several forms. Form A is a pair of P atoms 2.13 Å apart that share one P site. Form B, which is 0.17 eV higher, is at (0.31, 0.10, 0.11), with 1 Ga at 2.21 Å and 2 Al at 2.86 to 3.13 Å. Form C, which is 0.24 eV higher, is at (0.20, 0.00, 0.21), with 1 Ga at 2.21 Å and 2 Al at 2.83 Å. Form D, which is 0.33 eV higher, is a pair of P atoms 2.11 Å apart that share one P site. Energies are counted from the interstitial's lowest form, and the potential's values, in the same supercell, are in brackets. Those values, all of the potential's other figures below and the lengths of the hops come from structures that the potential relaxed and DFT didn't. The interstitial's hop calculated in r²SCAN is one from form A to form C, in which 2 atoms move together, by 1.28 and 1.12 Å, with its saddle at 2.44 eV (0.55). DFT's steps broke off before they had settled the saddle at 2.44 eV, so that energy is only the last step's, and is no result. The potential's own energies, on structures that it relaxed and DFT didn't, give 0.55 eV in this supercell. Taken as they stand, DFT's give a path along a, or along a like direction in a separate row at 2.44 eV. That figure comes from a run that broke down, so it is no result. For such a defect a potential can be much farther from DFT than for a simple ion in a salt. In the supercell the potential has 0.55 eV for the saddle that limits its own easiest path, and on the same structures, with no atom moved, a second potential, PET-OMat, has 0.28 eV."]}, "run_times": {"this_calculation": ["The learned potential PET-MAD, relaxations and nudged elastic bands for an interstitial's hops, then single points of the smaller cell in PET-OMat (65 atoms, at least 22 paths, minima and saddles relaxed again with 321 atoms): 54 min on 16 vCPUs (AMD EPYC).", "The learned potential PET-MAD, finite-difference Hessian to precondition DFT's steps, 2 runs (65 atoms): 41 to 42 s each on 4 vCPUs (Intel Xeon).", "r²SCAN single point, 13 runs (65 atoms, 1 k-point, spin-polarised): 30 to 40 s each on 4 vCPUs (AMD EPYC), summing to 7.5 min.", "Together these used 15 vCPU-hours."]}}